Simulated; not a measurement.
{"material": "amorphous SiO₂/largely crystalline HfO₂ with an oxide layer of 50% Sn and 50% Sr", "family": "dipole layers between amorphous silica and largely crystalline hafnia", "design": {"dopant": "Sr", "codopant": "Sn", "share": 50}, "added_cations_1e14_per_cm2": {"Sn": 3.63, "Sr": 3.63}, "method": "Learned potentials made this structure. NEP89 quenched the two films, and PET-MAD relaxed them, and then, with every mass set to 25 u, melted the middle of the stack at 5000 K, held it at 3200 K for 4.5 ps, cooled it to 1400 K in 9 ps and then to 100 K, and relaxed it. r²SCAN at 500 eV (PAW, Γ point, dipole correction) then relaxed it for up to 12 steps, towards 0.12 eV/Å. Atoms tagged 0 stayed where the potentials put them, and those tagged 2 moved as one body. The undoped stacks' and crystalline oxides' values were calculated beforehand in the DFT code, with the same PAW files. A threshold shift is the vacuum step of a blank, which is the same stack with a layer of HfO₂, less this stack's.", "check_against_measurements": "This method missed its check: for six elements, differences between mean shifts were 0.32 V off, where 0.25 was allowed and predicting no change gives 0.44. That supports a large change's direction, and not its size. The other quantities are unchecked. No measured shift was compared for Sn. Measured with Sr alone, in other stacks: the most negative of five caps of unknown dose (Kirsch et al., Applied Physics Letters, 2008), whose shifts were 0.25 to 0.6 V in size (Sivasubramani et al., VLSI Symposium 2007).", "limits": "There is no silicon channel, gate metal or fixed charge, and the layer was put at the interface by hand. The potentials have no explicit long-range electrostatics. PET-MAD's energies favour large dipoles more than r²SCAN's do, so it probably exaggerates differences between layers. The slab's free faces can set its gap. The melt's height is fixed by an assumed volume for each oxide, which the added thickness mostly repeats.", "note": "This is one small glass. Its step scatters from glass to glass by 0.6 to 1.2 V, depending on the layer, so only the mean of many is a prediction. A state's shares are as the DFT code divides it among the atoms, and another division would give other shares.", "zero_of_the_shifts": "The blank only adds HfO₂ to HfO₂, which should shift nothing, yet its vacuum step lies 0.26 ± 0.05 V from that of the stack with no layer, for an unknown cause. So the zero of these shifts is unsure by about that much, and those from the blank were mostly more negative than the measured ones.", "threshold_shift_of_all_cells_V": {"mean": -0.624, "standard_error": 0.077, "cells": 123, "mean_from_the_stack_with_no_layer": -0.378}, "r2SCAN": {"vacuum_step_hafnia_less_silica_eV": -0.011, "slab_gap_eV": 3.354, "highest_filled_state_shares": {"O": 0.95, "Si": 0.0, "Hf": 0.02, "Sn": 0.01, "Sr": 0.01}, "lowest_empty_state_shares": {"O": 0.6, "Si": 0.06, "Hf": 0.03, "Sn": 0.27, "Sr": 0.03}, "threshold_shift_V": -1.691, "largest_force_left_eV_per_angstrom": 0.23, "dopants": {"Sn": {"effective_coordination_number": 4.82, "oxygen_bond_angstrom": 2.004, "share_of_its_oxygens_on_Si": 0.44, "share_of_its_oxygens_on_Hf": 0.39}, "Sr": {"effective_coordination_number": 5.17, "oxygen_bond_angstrom": 2.501, "share_of_its_oxygens_on_Si": 0.53, "share_of_its_oxygens_on_Hf": 0.42}}, "Si_O_Si_bridges": 43, "oxygens_on_one_Si": 10, "O_O_bonds": 0}, "structure_from_the_learned_potentials": {"cell_angstrom": [10.5, 10.5, 29.0], "elements": "O O O O O Si Si Si Si O Si Si O O O O O O O O Si Si O O Si Si O O O O Si O O Si Si O O Si O O Si Si Si Si O Si O O O O O O Si Si O O O Si O O O O O Si O O O O O Si O O Hf O Hf Hf Hf Hf O O O O O O O O O O O Hf O O O O O O O O O O O O O O Hf Hf Hf O O O O O Hf Hf Hf O O O O O Hf Hf Hf Hf Hf Hf O Hf O Hf Hf O O O O O Hf Hf O O Hf O O O O Sn Sr Sr O Sn O Sn Sn O O O O Sr O O Sr O O O", "tags": "01101001111001001110010101100011110000111111101110000111000000000011100122111121112121122122212112121221121221212121121212212222112211112122211211111111111111111111", "positions_angstrom": [[1.5, 6.109, 8.533], [8.3, 1.718, 12.069], [0.224, 7.561, 10.334], [9.453, 1.032, 5.206], [0.569, 5.868, 12.437], [4.208, 8.184, 6.211], [9.647, 2.476, 6.001], [10.272, 4.867, 13.506], [0.87, 7.347, 11.932], [2.461, 7.695, 11.943], [7.909, 4.955, 9.38], [3.072, 6.487, 8.4], [7.533, 4.379, 7.902], [9.021, 4.244, 12.59], [8.498, 3.562, 5.587], [2.8, 2.696, 7.525], [1.874, 1.356, 9.672], [10.388, 2.713, 10.821], [3.642, 9.326, 10.283], [9.347, 2.106, 7.564], [7.524, 4.675, 6.316], [8.937, 3.109, 11.469], [7.769, 8.031, 7.645], [3.368, 4.013, 12.904], [6.704, 9.218, 7.674], [0.041, 6.661, 8.906], [5.202, 7.733, 11.59], [3.265, 4.152, 5.441], [8.193, 6.123, 5.931], [9.105, 8.671, 5.405], [0.441, 1.218, 10.495], [5.714, 2.833, 12.59], [6.347, 0.522, 13.463], [5.211, 1.295, 12.55], [9.963, 10.041, 5.717], [0.976, 9.902, 5.198], [5.645, 8.907, 6.49], [2.952, 1.328, 8.39], [5.456, 0.602, 11.076], [0.489, 0.315, 11.818], [6.432, 6.596, 11.518], [3.728, 7.84, 10.951], [7.883, 1.074, 13.495], [4.96, 4.216, 13.034], [9.419, 5.574, 9.28], [2.338, 2.895, 5.968], [8.226, 2.067, 14.713], [3.64, 6.649, 9.878], [7.645, 7.287, 12.251], [3.351, 7.867, 7.564], [0.69, 3.065, 5.836], [9.98, 10.101, 7.34], [4.397, 5.188, 6.079], [4.9, 10.239, 9.841], [6.032, 9.261, 9.174], [5.687, 5.3, 12.112], [5.934, 4.643, 5.876], [2.359, 10.478, 5.813], [3.961, 5.355, 7.647], [3.424, 9.337, 5.391], [2.252, 0.192, 7.445], [2.692, 1.472, 5.218], [4.458, 0.77, 8.653], [8.807, 7.499, 6.538], [10.143, 7.243, 7.401], [4.354, 6.725, 5.464], [0.132, 8.413, 12.918], [7.952, 3.626, 10.298], [6.906, 6.086, 9.989], [9.003, 0.622, 8.121], [7.481, 0.161, 7.691], [9.589, 0.524, 9.648], [4.0, 4.94, 23.373], [5.15, 3.189, 23.798], [0.308, 6.628, 18.504], [5.561, 3.174, 18.449], [8.294, 8.416, 19.687], [0.317, 10.026, 17.876], [10.4, 3.198, 23.802], [1.338, 1.381, 18.144], [1.568, 4.913, 18.144], [1.549, 3.167, 20.078], [2.708, 3.196, 23.749], [9.576, 4.951, 18.068], [5.47, 4.94, 21.984], [9.428, 3.16, 19.916], [1.594, 6.695, 20.105], [5.469, 8.442, 21.982], [10.396, 10.197, 23.797], [5.597, 10.188, 18.542], [7.954, 10.196, 23.748], [7.996, 8.446, 21.79], [5.471, 1.443, 21.979], [6.594, 10.265, 16.428], [2.705, 10.193, 23.745], [6.936, 10.169, 20.193], [9.526, 8.15, 17.93], [2.749, 1.448, 21.79], [6.824, 4.994, 18.231], [2.747, 8.447, 21.785], [6.898, 6.699, 20.115], [5.147, 10.192, 23.794], [5.144, 6.69, 23.797], [6.861, 3.244, 20.131], [5.69, 6.765, 18.259], [1.335, 10.198, 22.272], [2.885, 1.377, 19.613], [7.998, 4.944, 21.792], [10.396, 6.694, 23.798], [4.356, 8.606, 17.956], [7.953, 6.699, 23.748], [6.888, 8.469, 18.311], [6.588, 3.192, 22.272], [8.324, 1.44, 19.748], [1.338, 3.199, 22.274], [4.138, 10.158, 19.983], [2.886, 3.183, 15.748], [8.0, 1.448, 21.791], [4.356, 1.378, 18.159], [7.957, 3.196, 23.749], [2.982, 4.958, 19.616], [3.998, 8.441, 23.37], [9.248, 8.445, 23.376], [8.208, 4.96, 19.686], [6.584, 6.692, 22.273], [9.251, 4.944, 23.376], [2.704, 6.697, 23.741], [4.003, 1.442, 23.373], [4.098, 6.681, 19.66], [0.295, 3.219, 18.433], [6.586, 10.193, 22.272], [0.219, 8.447, 21.986], [4.038, 3.246, 19.841], [9.404, 10.241, 19.392], [1.551, 8.414, 18.094], [9.438, 6.667, 19.988], [9.252, 1.447, 23.377], [2.965, 8.49, 19.614], [0.221, 1.451, 21.986], [2.749, 4.942, 21.788], [1.333, 6.696, 22.269], [8.74, 10.185, 13.649], [4.328, 4.871, 17.794], [0.219, 4.946, 21.984], [3.73, 1.156, 13.106], [3.682, 4.948, 15.843], [8.724, 9.13, 11.327], [8.178, 8.399, 15.823], [5.256, 4.676, 14.573], [0.259, 10.196, 13.88], [3.007, 6.701, 15.602], [7.55, 1.498, 16.501], [2.391, 2.55, 13.925], [6.106, 6.936, 16.294], [9.614, 5.604, 14.756], [6.829, 1.414, 18.457], [0.696, 3.566, 13.79], [4.369, 8.526, 15.5], [9.236, 1.846, 17.646], [10.294, 9.837, 15.937], [7.49, 4.884, 15.613], [1.602, 0.848, 14.6], [6.285, 3.0, 16.545], [1.627, 10.16, 20.078]]}, "structure_after_r2SCAN": {"cell_angstrom": [10.5, 10.5, 29.0], "elements": "O O O O O Si Si Si Si O Si Si O O O O O O O O Si Si O O Si Si O O O O Si O O Si Si O O Si O O Si Si Si Si O Si O O O O O O Si Si O O O Si O O O O O Si O O O O O Si O O Hf O Hf Hf Hf Hf O O O O O O O O O O O Hf O O O O O O O O O O O O O O Hf Hf Hf O O O O O Hf Hf Hf O O O O O Hf Hf Hf Hf Hf Hf O Hf O Hf Hf O O O O O Hf Hf O O Hf O O O O Sn Sr Sr O Sn O Sn Sn O O O O Sr O O Sr O O O", "tags": "01101001111001001110010101100011110000111111101110000111000000000011100122111121112121122122212112121221121221212121121212212222112211112122211211111111111111111111", "positions_angstrom": [[1.5, 6.109, 8.533], [8.368, 1.566, 11.877], [0.269, 7.59, 10.244], [9.453, 1.032, 5.206], [0.609, 5.705, 12.08], [4.208, 8.184, 6.211], [9.647, 2.476, 6.001], [10.439, 4.805, 13.307], [0.933, 7.241, 11.793], [2.509, 7.617, 11.9], [7.923, 4.913, 9.388], [3.072, 6.487, 8.4], [7.533, 4.379, 7.902], [9.076, 4.086, 12.597], [8.498, 3.562, 5.587], [2.8, 2.696, 7.525], [1.919, 1.342, 9.663], [10.487, 2.638, 10.827], [3.676, 9.297, 10.293], [9.347, 2.106, 7.564], [7.524, 4.675, 6.316], [9.007, 2.998, 11.415], [7.769, 8.031, 7.645], [3.478, 3.926, 12.765], [6.704, 9.218, 7.674], [0.042, 6.652, 8.878], [5.245, 7.671, 11.6], [3.265, 4.152, 5.441], [8.193, 6.123, 5.931], [9.105, 8.671, 5.405], [0.492, 1.143, 10.449], [5.851, 2.788, 12.321], [6.551, 0.544, 13.441], [5.393, 1.244, 12.507], [9.963, 10.041, 5.717], [0.976, 9.902, 5.198], [5.645, 8.907, 6.49], [2.952, 1.328, 8.39], [5.577, 0.485, 11.058], [0.587, 0.109, 11.66], [6.48, 6.543, 11.565], [3.787, 7.808, 10.941], [8.134, 0.896, 13.336], [5.06, 4.049, 13.005], [9.398, 5.604, 9.277], [2.338, 2.895, 5.968], [8.863, 1.821, 14.429], [3.695, 6.633, 9.853], [7.718, 7.25, 12.225], [3.351, 7.867, 7.564], [0.69, 3.065, 5.836], [9.98, 10.101, 7.34], [4.397, 5.188, 6.079], [4.918, 10.218, 9.825], [6.019, 9.216, 9.148], [5.805, 5.335, 12.386], [5.934, 4.643, 5.876], [2.359, 10.478, 5.813], [3.961, 5.355, 7.647], [3.424, 9.337, 5.391], [2.252, 0.192, 7.445], [2.692, 1.472, 5.218], [4.458, 0.77, 8.653], [8.807, 7.499, 6.538], [10.143, 7.243, 7.401], [4.354, 6.725, 5.464], [0.188, 8.207, 12.837], [8.052, 3.561, 10.245], [6.866, 5.961, 10.045], [9.003, 0.622, 8.121], [7.481, 0.161, 7.691], [9.618, 0.507, 9.619], [5.042, 4.467, 23.044], [6.192, 2.716, 23.469], [1.301, 6.226, 18.178], [6.556, 2.707, 18.197], [9.261, 7.935, 19.352], [1.174, 9.599, 17.52], [11.442, 2.726, 23.473], [2.324, 0.845, 17.821], [2.672, 4.566, 17.784], [2.57, 2.741, 19.652], [3.75, 2.723, 23.42], [10.671, 4.51, 17.742], [6.512, 4.467, 21.655], [10.483, 2.678, 19.471], [2.604, 6.245, 19.776], [6.511, 7.969, 21.652], [11.438, 9.724, 23.468], [6.593, 9.708, 18.211], [8.996, 9.723, 23.418], [9.038, 7.973, 21.461], [6.513, 0.97, 21.65], [7.486, 9.842, 16.157], [3.747, 9.72, 23.415], [7.937, 9.65, 19.85], [10.486, 7.702, 17.614], [3.791, 0.975, 21.46], [7.828, 4.526, 17.884], [3.789, 7.974, 21.456], [7.916, 6.218, 19.784], [6.189, 9.719, 23.465], [6.187, 6.217, 23.468], [7.926, 2.79, 19.817], [6.645, 6.276, 17.977], [2.377, 9.725, 21.942], [3.88, 0.896, 19.299], [9.04, 4.471, 21.463], [11.438, 6.222, 23.469], [5.314, 8.133, 17.662], [8.995, 6.226, 23.418], [7.862, 7.953, 17.946], [7.63, 2.719, 21.943], [9.37, 1.0, 19.438], [2.38, 2.726, 21.944], [5.144, 9.693, 19.661], [2.802, 2.957, 15.76], [9.042, 0.975, 21.462], [5.337, 0.927, 17.865], [8.999, 2.723, 23.42], [4.011, 4.492, 19.368], [5.04, 7.968, 23.041], [10.29, 7.972, 23.046], [9.256, 4.482, 19.323], [7.626, 6.219, 21.944], [10.293, 4.472, 23.047], [3.746, 6.224, 23.411], [5.045, 0.969, 23.044], [5.107, 6.226, 19.376], [1.372, 2.752, 17.945], [7.628, 9.72, 21.943], [1.261, 7.974, 21.656], [5.073, 2.774, 19.605], [10.405, 9.775, 19.104], [2.491, 8.064, 17.789], [10.444, 6.207, 19.662], [10.294, 0.974, 23.047], [3.938, 8.055, 19.294], [1.263, 0.978, 21.657], [3.791, 4.469, 21.458], [2.375, 6.223, 21.94], [8.926, 9.98, 13.428], [5.271, 4.373, 17.554], [1.261, 4.473, 21.654], [3.933, 1.128, 13.116], [3.959, 4.553, 16.012], [8.807, 9.025, 11.194], [8.98, 7.775, 15.517], [5.357, 4.067, 14.603], [0.466, 10.013, 13.678], [3.506, 6.338, 15.541], [8.502, 1.039, 16.244], [2.527, 2.5, 13.824], [6.822, 6.434, 15.976], [9.859, 5.662, 14.515], [7.836, 0.956, 18.194], [0.881, 3.576, 13.667], [5.115, 7.946, 15.254], [10.254, 1.314, 17.269], [10.891, 9.424, 15.62], [7.799, 4.387, 15.08], [1.563, 0.9, 14.35], [7.127, 2.458, 16.282], [2.647, 9.71, 19.819]]}, "run_times": ["melt and quench of 2 cells with the learned potential PET-MAD, 64 runs (164 atoms): 2,154 to 6,388 s each on 4 vCPUs (AMD EPYC, Intel Xeon).", "r²SCAN relaxation, 127 runs (164 atoms): 113 to 1,072 s each on 16 vCPUs (AMD EPYC, Intel Xeon).", "HSE06 single point, 3 runs (164 atoms): 432 to 1,224 s each on 16 vCPUs (AMD EPYC, Intel Xeon)."]}